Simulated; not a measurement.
{"title": "HF turning OH into H₂O, on Ir(111), with a quarter layer of O in fcc hollows (2×2) (after 1 HF)", "sort": "an anion's removal by an acid", "process": "chemical etching, by neutral molecules or atoms in a vacuum, with no ions, light or solvent", "equation": "*Ir + *OH + HF(g) → *Ir–F + H₂O(g)", "notation": "A star marks an atom that is bound to the rest of the solid, a dot a dangling bond, and (g) one molecule or atom in the gas. A cation is written with every halogen that touches it, shared ones included, and without its other anions, so that isn't its valence.", "surface": "Ir(111), with a quarter layer of O in fcc hollows (2×2). The surface had already been through *Ir + *O + HF(g) → *Ir–F + *O–H. Each earlier step gave the lowest such product that a search found, whatever its barrier.", "molecules": ["HF, hydrogen fluoride"], "series": [{"series": "A molecule parts over two of the surface's atoms (the etchant: HF; the proton's relay: none; the earlier steps: 1 × HF on one anion; the atoms to which its halves are drawn: a cation and OH)", "what_changes": "the surface and its site", "here": "Ir(111), with a quarter layer of O in fcc hollows (2×2); Ir and OH"}, {"series": "A molecule parts over two of the surface's atoms (the etchant: HX; the proton's relay: none; the surface: Ir(111), with a quarter layer of O in fcc hollows (2×2); the earlier steps: 1 × HX on one O; the atoms to which its halves are drawn: Ir and OH)", "what_changes": "the halogen X", "here": "F"}], "method": {"slab": "The slab was cut from the bulk crystal, with 4 atomic layers. The lowest 2 are held at the bulk's places. For this record DFT relaxed all but the 32 held atoms of the slab's 70 (Ir₆₄HO₄F), in a periodic cell of 10.84 by 10.84 Å at 120° (1.02 nm²) that is 25 Å high.", "dft": "Plane-wave PAW DFT, with a cutoff of 570 eV (around which the plane waves fade out), a 3×3 mesh of k-points shifted from Γ by 0.5 and 0.5 of a step, Gaussian smearing of 0.2 eV and a dipole correction. Each gas is one molecule in a box, at the same cutoff. Structures were converged on r²SCAN+rVV10's own forces, to 0.03 eV/Å unless a doubt says otherwise, by our optimiser, in which a learned potential only chooses the next point. Each energy is then a single point with a search for lower electronic states, magnetic ones included. The values in rev-vdW-DF2 and RPBE are such single points on r²SCAN+rVV10's structures, and not those methods' own minima or saddles. RPBE has no dispersion term, so can put a state that dispersion binds, as it does a large adsorbed molecule, far too high.", "search": "Paths were searched with the potential PET-MAD (PET-MAD-S 1.6, learned from r²SCAN without spin), with D3(BJ) added. From 8 choices of reacting atoms it relaxed 101 poses with the bonds half made, tried to climb from 8 of them to saddles, and drove the bonds from 10 other starts, and found 5 paths, repeats included. The choices were of these sorts: over two bonded atoms; over two atoms that aren't bonded. 4 of the lowest paths were then tried in DFT. The record gives one that runs downhill from the gas if there is one, and otherwise the lowest, preferring those without side reactions. A lower path, or another reaction altogether, may exist. Any barrier between the gas and the path's start wasn't searched for in DFT. Beside those counts, a second search from 27 new starts, with another learned potential, offered DFT two further paths. The lowest product was also sought by a second search, from new starts.", "zero_point_terms": "They are harmonic, from the vibrations of 7 atoms at and around the reacting bonds, with all the others held.", "warnings": "The optimiser's points go through the program's interface for dynamics, which can warn of a trajectory's energy whenever the search jumps to an unrelated structure. A real change of electronic state at a given structure shows against its single point, and is then listed as a doubt."}, "known_errors": ["This sort of step hasn't been checked against measurements. Where 17 saddles from the same search were set against experiments, mostly for small molecules on silicon and metals, r²SCAN+rVV10's energy from the gas was off by 0.38 eV on average (70% of their mean size), and too low in 16. In a related check of 14 measured bonds of H, O, Cl and I atoms to metals, r²SCAN+rVV10 overbound by a mean 12% (28% in the four with a halogen), where RPBE erred by 5%.", "In a random 44 steps with a whole barrier, a harder search from another seed moved that by a mean 0.04 eV (3%), and lowered no highest saddle by over 0.05 eV, but in two it found only a barrier 0.3 or 0.5 eV (5 or 48%) higher. Of eight with a partial or stray path, it lowered one by 1.05 eV (75% of those barriers' mean). Of 11 with no barrier, it gave a saddle in one. ", "Energies are electronic ones, extrapolated to no smearing, with no zero-point, thermal or entropy terms and no spin–orbit coupling. They hold for this slab and coverage, and the slab's size wasn't varied for this case.", "A surface that earlier steps prepared may not be in its lowest form. "], "reacting_bonds": {"mechanism_searched": "The molecule's F goes to Ir. Its H goes to OH, which leaves as H₂O.", "site_and_mechanism": "over two atoms that aren't bonded", "bonds_to_form": ["Ir56–F71", "O65–H72"], "bonds_to_break": ["F71–H72"], "bonds_free_to_break_or_stay": ["O65–Ir49", "O65–Ir53"]}, "outcome": "No barrier was found along this path. DFT followed it downhill to the reacted state. It starts 0.46 eV below the reactants apart, with the gas's nearest atom 1.7 Å from one of the surface's. That took a rough scan of the bonds' lengths out of a shallow minimum, which rose by no more than 0.01 eV. The step's largest rise is from the path's end to the products apart.", "values": [{"quantity": "barrier from the path's start to its end", "definition": "No saddle was found, in r²SCAN+rVV10. The other methods didn't test that.", "eV": {"r²SCAN+rVV10": 0.0}}, {"quantity": "largest rise", "definition": "Each method's own largest rise from one state to a later one, between the reactants and the products, among the states that it calculated. In r²SCAN+rVV10 it's from the path's end to the products apart.", "eV": {"r²SCAN+rVV10": 1.46, "rev-vdW-DF2": 1.24, "RPBE": 0.64}, "agreement": "The slab's 2 methods with dispersion span 0.22 eV, or 15% of r²SCAN+rVV10's value.", "zero_point_term_to_add_eV": {"r²SCAN+rVV10": -0.11}}, {"quantity": "adsorption energy", "definition": "The energy of the path's start less that of the reactants apart. It's negative where the gas binds, before it reacts. Only places near the reacting sites were searched.", "eV": {"rev-vdW-DF2": -0.34, "RPBE": -0.02}, "zero_point_term_to_add_eV": {"r²SCAN+rVV10": 0.06}}, {"quantity": "reaction energy", "definition": "The energy of the products apart less that of the reactants apart. It's negative where the step releases energy. The surface after was relaxed from this path's end, and may not be in its lowest form.", "eV": {"r²SCAN+rVV10": 0.23, "rev-vdW-DF2": 0.23, "RPBE": -0.02}, "agreement": "The slab's 2 methods with dispersion agree on the sign, and span 0.00 eV, or 0% of r²SCAN+rVV10's value.", "zero_point_term_to_add_eV": {"r²SCAN+rVV10": -0.01}}, {"quantity": "reaction energy before anything leaves", "definition": "The energy of the path's end less that of the reactants apart.", "eV": {"r²SCAN+rVV10": -1.23, "rev-vdW-DF2": -1.02, "RPBE": -0.66}, "agreement": "The slab's 2 methods with dispersion agree on the sign, and span 0.21 eV, or 17% of r²SCAN+rVV10's value. RPBE, without dispersion, has the same sign as r²SCAN+rVV10.", "zero_point_term_to_add_eV": {"r²SCAN+rVV10": 0.1}}, {"quantity": "desorption energy of what leaves", "definition": "The energy of the products apart less that of the path's end. It includes the surface's relaxation afterwards, and no barrier to it was searched for.", "eV": {"r²SCAN+rVV10": 1.46, "rev-vdW-DF2": 1.24, "RPBE": 0.64}, "agreement": "The slab's 2 methods with dispersion agree on the sign, and span 0.22 eV, or 15% of r²SCAN+rVV10's value. RPBE, without dispersion, has the same sign as r²SCAN+rVV10.", "zero_point_term_to_add_eV": {"r²SCAN+rVV10": -0.11}}], "notes": ["A separate search over sites and conformers found no product of this equation alone that lies more than 0.05 eV below this path's."], "states": {"about": "All of these are r²SCAN+rVV10's, unless a key names another method. An atom's number is its place in the cell, and a bonded neighbour is any atom within about 1.3 times the sum of the covalent radii, which at a saddle can be a mere contact. Energies count from the surface before the step, with any arriving gas far away. Stiff vibrations are the harmonic ones above 1300 cm⁻¹, of the atoms around the reacting bonds alone. Where a molecule has no bound empty level, its LUMO is a state of its box. A d band's centre is taken from 10 eV below the Fermi level to 5 eV above. The dipole is the whole cell's, and is positive where its positive end is on top.", "in_order": [{"state": "the surface before the step", "is": "a minimum", "lengths_Å": {"O65–Ir49": 2.12, "O65–Ir53": 2.11}, "stiff_vibrations_per_cm": [3164], "bonded_neighbours_Å": {"Ir49": "O65 2.12, 9 Ir at 2.65 to 2.79", "Ir53": "O65 2.11, 9 Ir at 2.65 to 2.78", "Ir56": "9 Ir at 2.66 to 2.75", "O65": "H70 1.00, Ir53 2.11, Ir49 2.12"}, "bader_charges_e": {"Ir49": 0.2, "Ir53": 0.2, "Ir56": -0.05, "O65": -1.01}, "work_function_eV": 5.97, "d_band_centres_from_the_fermi_level_eV": {"Ir49": -2.62, "Ir53": -2.62, "Ir56": -2.37}, "dipole_e_Å": -0.19}, {"state": "the arriving gas", "is": "a molecule of HF", "lengths_Å": {"F71–H72": 0.92}, "stiff_vibrations_per_cm": [4095], "bonded_neighbours_Å": {"F71": "H72 0.92", "H72": "F71 0.92"}, "bader_charges_e": {"F71": -0.72, "H72": 0.72}, "homo_lumo_gap_eV": {"r²SCAN+rVV10": 9.73}}, {"state": "the path's start", "is": "a minimum", "lengths_Å": {"Ir56–F71": 2.65, "O65–H72": 1.71, "F71–H72": 0.96, "O65–Ir49": 2.25, "O65–Ir53": 2.12}, "stiff_vibrations_per_cm": [3152, 3333], "bonded_neighbours_Å": {"Ir49": "O65 2.25, 9 Ir at 2.67 to 2.77", "Ir53": "O65 2.12, 9 Ir at 2.65 to 2.81", "Ir56": "9 Ir at 2.68 to 2.75", "O65": "H70 1.00, Ir53 2.12, Ir49 2.25", "F71": "H72 0.96", "H72": "F71 0.96"}, "bader_charges_e": {"Ir49": 0.15, "Ir53": 0.19, "Ir56": 0.05, "O65": -1.08, "F71": -0.75, "H72": 0.74, "sum over the atoms from the gas": -0.02}, "work_function_eV": 6.03, "dipole_e_Å": -0.23}, {"state": "the path's end", "is": "a minimum", "energy_eV": -1.23, "lengths_Å": {"Ir56–F71": 1.99, "O65–H72": 0.98, "F71–H72": 1.77, "O65–Ir49": 3.34, "O65–Ir53": 2.12}, "stiff_vibrations_per_cm": [1396, 3394, 3503], "bonded_neighbours_Å": {"Ir49": "9 Ir at 2.63 to 2.75", "Ir53": "O65 2.12, 9 Ir at 2.66 to 2.75", "Ir56": "F71 1.99, 9 Ir at 2.68 to 2.75", "O65": "H70 0.98, H72 0.98, Ir53 2.12", "F71": "Ir56 1.99", "H72": "O65 0.98"}, "bader_charges_e": {"Ir49": -0.01, "Ir53": 0.21, "Ir56": 0.29, "O65": -1.17, "F71": -0.64, "H72": 0.67}, "work_function_eV": 5.85, "dipole_e_Å": -0.12}, {"state": "the surface after the step", "is": "a minimum", "lengths_Å": {"Ir56–F71": 1.94}, "bonded_neighbours_Å": {"Ir49": "9 Ir at 2.65 to 2.74", "Ir53": "9 Ir at 2.65 to 2.74", "Ir56": "F71 1.94, 9 Ir at 2.68 to 2.77", "F71": "Ir56 1.94"}, "bader_charges_e": {"Ir49": -0.02, "Ir53": 0.01, "Ir56": 0.34, "F71": -0.58}, "work_function_eV": 6.47, "dipole_e_Å": -0.47}, {"state": "the leaving gas", "is": "a molecule of H₂O", "lengths_Å": {"O65–H72": 0.96}, "stiff_vibrations_per_cm": [1642, 3812, 3913], "bonded_neighbours_Å": {"O65": "H70 0.96, H72 0.96", "H72": "O65 0.96"}, "bader_charges_e": {"O65": -1.14, "H72": 0.57}, "homo_lumo_gap_eV": {"r²SCAN+rVV10": 7.22}}]}, "structures": {"about": "Positions in Å of the reacting groups and the atoms that hold them, with the vacuum along +z. The minima and saddles are r²SCAN+rVV10's. The slab is periodic in its plane, so two bonded atoms may be printed a cell apart.", "the path's start": "Ir49 0.02 6.26 12.61; Ir53 2.71 6.29 12.57; Ir56 4.02 3.93 12.58; O65 1.49 6.07 14.30; H70 1.46 6.98 14.70; F71 3.29 4.32 15.10; H72 2.58 4.95 14.97", "the path's end": "Ir49 -0.04 6.25 12.54; Ir53 2.71 6.26 12.58; Ir56 4.05 3.93 12.62; O65 2.51 6.14 14.69; H70 2.41 7.05 15.05; F71 4.07 4.09 14.60; H72 3.24 5.60 15.04"}, "run_times": ["search for the lowest product with the learned potential PET-MAD and D3(BJ), 2 runs (70 to 72 atoms): 140 to 248 s each on 16 vCPUs (AMD EPYC, Intel Xeon).", "r²SCAN+rVV10 relaxation, with the learned potential PET-MAD choosing the steps, 14 runs (68 to 72 atoms): 138 to 1,046 s each on 16 vCPUs (AMD EPYC, AMD EPYC 9755, Intel Xeon, Intel Xeon 6975P-C).", "r²SCAN+rVV10 single point, with a search for lower electronic states, 16 runs (68 to 72 atoms): 808 to 4,983 s each on 16 vCPUs (AMD EPYC, Intel Xeon, Intel Xeon 6975P-C).", "r²SCAN+rVV10 relaxation of a molecule in the DFT code, with the learned potential PET-MAD choosing the steps, 2 runs (2 to 3 atoms): 11 to 18 s each on 8 vCPUs (AMD EPYC).", "r²SCAN+rVV10 single point of a molecule in the DFT code, with a search for lower electronic states, 2 runs (2 to 3 atoms): 16 to 17 s each on 8 vCPUs (AMD EPYC).", "relaxations with the learned potential PET-MAD and D3(BJ), 2 runs (69 to 70 atoms): 76 to 173 s each on 8 vCPUs (AMD EPYC, Intel Xeon).", "search for the step's paths with the learned potential PET-MAD and D3(BJ) (72 atoms): 2,124 s on 16 vCPUs (AMD EPYC).", "starts for a second search with the learned potential PET-MAD and D3(BJ) (72 atoms): 298 s on 8 vCPUs (AMD EPYC).", "searches for saddles and their ends with a learned potential, and not DFT (72 atoms): 67 s on one shared H100.", "single points on a second search's paths with the learned potential PET-MAD and D3(BJ) (72 atoms): 73 s on 4 vCPUs (Intel Xeon).", "r²SCAN+rVV10 search for saddles and their ends in the DFT code, with the learned potential PET-MAD choosing the steps (72 atoms): 5,799 s on 16 vCPUs (Intel Xeon).", "first guesses at the step's saddles with the learned potential PET-MAD and D3(BJ) (72 atoms): 228 s on 16 vCPUs (AMD EPYC).", "relaxations with a learned potential, and not DFT (69 atoms): 13 s on one shared H100.", "checks of the proposed structures with the learned potential PET-MAD and D3(BJ) (72 atoms): 29 s on 8 vCPUs (AMD EPYC).", "rev-vdW-DF2 single point of a molecule in the DFT code, with a search for lower electronic states, 2 runs (2 to 3 atoms): 9 to 46 s each on 8 vCPUs (AMD EPYC, Intel Xeon).", "RPBE single point of a molecule in the DFT code, with a search for lower electronic states, 2 runs (2 to 3 atoms): 6 to 28 s each on 8 vCPUs (AMD EPYC, Intel Xeon).", "rev-vdW-DF2 single point, with a search for lower electronic states (70 atoms): 384 s on 16 vCPUs (AMD EPYC).", "RPBE single point, with a search for lower electronic states (70 atoms): 601 s on 16 vCPUs (Intel Xeon 6975P-C).", "rev-vdW-DF2 single points on 3 structures in the DFT code, with a search for lower electronic states (72 atoms): 3,055 s on 16 vCPUs (Intel Xeon).", "RPBE single points on 3 structures in the DFT code, with a search for lower electronic states (72 atoms): 4,390 s on 16 vCPUs (Intel Xeon).", "r²SCAN+rVV10 force constants by finite differences in the DFT code, 4 runs (69 to 72 atoms): 1,092 to 6,626 s each on 16 vCPUs (AMD EPYC, Intel Xeon).", "r²SCAN+rVV10 force constants by finite differences in the DFT code, 2 runs (2 to 3 atoms): 25 to 128 s each on 8 vCPUs (AMD EPYC, Intel Xeon)."]}